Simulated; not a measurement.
{"formula": "SrCaMgSi2O7", "space_group": "P2_1", "property": "phonon spectrum", "method": {"name": "harmonic phonons by finite displacements in r²SCAN", "program": "The DFT code for the forces and phonopy 4.13 for the interpolation, with our own scripts for the force constants and sums", "known_error": "In our tests of r²SCAN on insulators without moments, the highest optical frequency at Γ, without any longitudinal shift, was typically 1.3% from the measured one (91 crystals) and the entropy at 298 K 1.2% (62), with nine in ten within about 6 and 4%, but one soft polar mode was 30% too low."}, "notes": ["The force constants are from frozen waves at 8 distinct wavevectors, on a superlattice that is at least 10 Å across.", "The LO–TO splitting is from Born charges and ε∞ found by perturbation theory with r²SCAN.", "The optical frequencies at Γ are without the shift of the longitudinal modes.", "The sums over the modes are given whether or not the crystal survives to each temperature, and leave out anharmonicity and thermal expansion.", "An instability between the calculated wavevectors could be missed, as could a weak one to a uniform strain.", "The Debye temperature is that of a Debye spectrum with the same mean frequency, and can lie far from the usual one, which rests on the sound waves.", "The dispersion's lines are in the reciprocal axes of the conventional cell, and run from Γ up to the wave that doubles the primitive cell. A point with * is interpolated, which is least sure for the lowest branches, and can make a real mode imaginary. At ζ = 0 the longitudinal modes have their shift for that direction.", "Wavevectors q are in the reciprocal axes of the conventional cell.", "The remaining notes are on the crystal's structure and ground state.", "The gap in r²SCAN is typically 20 to 30% too narrow, by our tests."], "structure": {"cell": {"a": 5.075, "b": 7.948, "c": 7.895, "beta": 91.08}, "sites": [["Sr", "2a", 0.0132, 0, 0.0874], ["Ca", "2a", -0.005, 0.6573, 0.4153], ["Mg", "2a", 0.4963, 0.8335, 0.7464], ["Si", "2a", 0.4296, 0.4766, 0.6015], ["Si", "2a", 0.4448, 0.1958, 0.8803], ["O", "2a", 0.2395, 0.696, 0.1216], ["O", "2a", 0.255, 0.9834, 0.3997], ["O", "2a", 0.2777, 0.4168, 0.429], ["O", "2a", 0.2941, 0.0247, 0.8207], ["O", "2a", 0.2835, 0.6486, 0.6606], ["O", "2a", 0.3112, 0.2546, 0.056], ["O", "2a", 0.3258, 0.3344, 0.7402]], "relaxed_in": "r²SCAN", "starting_structure": "a calculated one from the Materials Project"}, "values": {"has_imaginary_modes": false, "highest_frequency_cm-1": 1086, "optical_frequencies_at_gamma_cm-1": [66, 77, 87, 98, 118, 127, 135, 140, 148, 158, 161, 164, 171, 176, 189, 196, 205, 208, 210, 211, 223, 224, 237, 250, 254, 266, 270, 275, 305, 308, 314, 316, 355, 358, 369, 388, 392, 440, 443, 460, 462, 471, 481, 486, 503, 508, 523, 572, 575, 594, 608, 611, 624, 653, 671, 848, 849, 906, 909, 925, 931, 934, 974, 975, 993, 999, 1005, 1014, 1016], "highest_longitudinal_frequency_at_gamma_cm-1": 1086, "frequencies_at_zone_boundary_cm-1": {"q = (0, 0, 1/2)": [29, 62, 74, 84, 91, 95, 108, 108, 126, 128, 135, 136, 149, 150, 166, 173, 182, 186, 187, 203, 210, 223, 230, 235, 245, 249, 260, 261, 264, 273, 275, 297, 308, 320, 326, 329, 354, 356, 372, 374, 452, 453, 471, 476, 483, 484, 506, 517, 533, 537, 553, 559, 600, 601, 620, 624, 665, 666, 852, 854, 909, 909, 926, 933, 960, 964, 997, 999, 1001, 1003, 1026, 1026], "q = (0, 1/2, 0)": [49, 49, 76, 76, 88, 88, 112, 112, 126, 126, 140, 140, 162, 162, 166, 166, 179, 179, 194, 194, 210, 210, 231, 231, 251, 251, 258, 258, 272, 272, 287, 287, 314, 314, 326, 326, 354, 354, 375, 375, 452, 452, 471, 471, 481, 481, 511, 511, 538, 538, 555, 555, 602, 602, 622, 622, 665, 665, 855, 855, 908, 908, 930, 930, 964, 964, 995, 995, 1001, 1001, 1027, 1027], "q = (1/2, 0, 0)": [62, 74, 83, 93, 97, 100, 109, 110, 115, 116, 129, 140, 142, 145, 147, 150, 153, 180, 183, 191, 199, 210, 210, 222, 225, 227, 245, 248, 250, 282, 288, 290, 324, 328, 344, 345, 360, 363, 397, 402, 434, 446, 463, 465, 486, 487, 492, 503, 507, 531, 568, 572, 591, 594, 605, 639, 661, 662, 849, 850, 910, 916, 930, 931, 942, 971, 992, 993, 1012, 1014, 1015, 1083], "q = (1/2, 1/2, 1/2)": [63, 63, 89, 89, 95, 95, 110, 110, 120, 120, 124, 124, 155, 155, 166, 166, 175, 175, 187, 187, 198, 198, 208, 208, 234, 234, 256, 256, 280, 280, 292, 292, 308, 308, 333, 333, 344, 344, 390, 390, 457, 457, 469, 469, 486, 486, 510, 510, 514, 514, 554, 554, 595, 595, 619, 619, 669, 669, 856, 856, 912, 912, 927, 927, 961, 961, 998, 998, 1021, 1021, 1032, 1032], "q = (1/2, 1/2, 0)": [63, 63, 90, 90, 99, 99, 106, 106, 113, 113, 134, 134, 148, 148, 157, 157, 173, 173, 184, 184, 204, 204, 222, 222, 240, 240, 253, 253, 264, 264, 280, 280, 309, 309, 336, 336, 360, 360, 387, 387, 454, 454, 475, 475, 482, 482, 500, 500, 529, 529, 552, 552, 592, 592, 626, 626, 663, 663, 853, 853, 910, 910, 936, 936, 954, 954, 996, 996, 1010, 1010, 1048, 1048], "q = (1/2, 0, 1/2)": [66, 83, 91, 93, 98, 100, 105, 113, 113, 120, 130, 134, 143, 145, 154, 157, 162, 167, 184, 190, 192, 208, 225, 230, 239, 241, 248, 253, 257, 272, 278, 282, 307, 316, 336, 339, 356, 362, 382, 385, 455, 457, 474, 479, 484, 484, 497, 503, 526, 528, 550, 553, 588, 594, 622, 630, 663, 664, 851, 852, 912, 913, 935, 936, 949, 957, 996, 997, 1010, 1013, 1044, 1049], "q = (0, 1/2, 1/2)": [69, 69, 86, 86, 97, 97, 101, 101, 106, 106, 139, 139, 153, 153, 160, 160, 189, 189, 206, 206, 208, 208, 225, 225, 245, 245, 268, 268, 278, 278, 285, 285, 316, 316, 322, 322, 331, 331, 403, 403, 451, 451, 468, 468, 487, 487, 502, 502, 534, 534, 557, 557, 589, 589, 626, 626, 673, 673, 856, 856, 911, 911, 928, 928, 959, 959, 997, 997, 1000, 1000, 1028, 1028]}, "dispersion_cm-1": {"(ζ, 0, 0)": {"ζ = 0": [0, 0, 0, 66, 77, 87, 98, 118, 127, 135, 140, 148, 158, 164, 164, 176, 182, 190, 196, 205, 208, 211, 216, 223, 228, 237, 250, 255, 266, 275, 290, 308, 310, 314, 339, 355, 358, 375, 388, 392, 440, 443, 460, 462, 471, 481, 489, 503, 508, 523, 572, 575, 593, 610, 611, 653, 654, 672, 848, 849, 906, 914, 925, 931, 934, 974, 975, 995, 999, 1015, 1016, 1086], "ζ = 1/4*": [48, 55, 62, 84, 95, 97, 104, 116, 127, 130, 138, 141, 145, 154, 155, 161, 175, 181, 183, 190, 201, 208, 215, 221, 228, 233, 241, 249, 265, 281, 282, 309, 318, 322, 334, 358, 359, 366, 392, 397, 437, 445, 461, 463, 477, 484, 491, 503, 508, 527, 570, 573, 595, 602, 605, 647, 655, 669, 849, 849, 909, 914, 929, 931, 935, 982, 985, 986, 1007, 1013, 1014, 1084], "ζ = 1/2": [62, 74, 83, 93, 97, 100, 109, 110, 115, 116, 129, 140, 142, 145, 147, 150, 153, 180, 183, 191, 199, 210, 210, 222, 225, 227, 245, 248, 250, 282, 288, 290, 324, 328, 344, 345, 360, 363, 397, 402, 434, 446, 463, 465, 486, 487, 492, 503, 507, 531, 568, 572, 591, 594, 605, 639, 661, 662, 849, 850, 910, 916, 930, 931, 942, 971, 992, 993, 1012, 1014, 1015, 1083]}, "(0, ζ, 0)": {"ζ = 0": [0, 0, 0, 66, 77, 88, 98, 118, 135, 140, 147, 154, 161, 163, 166, 171, 185, 189, 197, 205, 208, 210, 212, 224, 224, 249, 250, 254, 270, 273, 280, 305, 308, 314, 316, 355, 359, 369, 391, 401, 440, 443, 460, 469, 481, 486, 503, 508, 518, 526, 572, 582, 593, 608, 614, 624, 653, 671, 849, 862, 906, 909, 927, 931, 961, 974, 992, 993, 1000, 1005, 1016, 1036], "ζ = 1/4*": [30, 43, 62, 69, 74, 88, 104, 115, 132, 134, 143, 151, 153, 161, 170, 171, 181, 187, 190, 201, 206, 215, 222, 227, 235, 250, 254, 262, 267, 270, 280, 297, 315, 318, 322, 334, 362, 363, 379, 384, 448, 449, 468, 471, 481, 493, 493, 516, 516, 535, 567, 567, 601, 605, 616, 624, 657, 670, 850, 860, 907, 909, 928, 931, 962, 970, 993, 994, 1000, 1004, 1020, 1034], "ζ = 1/2": [49, 49, 76, 76, 88, 88, 112, 112, 126, 126, 140, 140, 162, 162, 166, 166, 179, 179, 194, 194, 210, 210, 231, 231, 251, 251, 258, 258, 272, 272, 287, 287, 314, 314, 326, 326, 354, 354, 375, 375, 452, 452, 471, 471, 481, 481, 511, 511, 538, 538, 555, 555, 602, 602, 622, 622, 665, 665, 855, 855, 908, 908, 930, 930, 964, 964, 995, 995, 1001, 1001, 1027, 1027]}, "(0, 0, ζ)": {"ζ = 0": [0, 0, 0, 68, 77, 87, 100, 118, 127, 136, 148, 158, 161, 164, 164, 176, 178, 189, 196, 205, 209, 211, 218, 223, 230, 237, 251, 260, 266, 275, 276, 308, 308, 314, 318, 355, 358, 369, 388, 405, 440, 443, 462, 471, 477, 486, 503, 508, 523, 525, 575, 578, 593, 610, 611, 624, 653, 671, 848, 860, 906, 909, 925, 934, 959, 975, 993, 999, 999, 1005, 1015, 1035], "ζ = 1/4*": [33, 43, 55, 68, 83, 92, 103, 114, 124, 133, 141, 150, 154, 157, 166, 170, 179, 188, 193, 204, 211, 221, 223, 224, 238, 244, 255, 262, 266, 267, 281, 299, 311, 320, 323, 336, 359, 364, 381, 383, 448, 450, 469, 473, 481, 490, 497, 512, 519, 537, 563, 571, 600, 604, 616, 624, 658, 670, 849, 857, 908, 909, 925, 933, 959, 969, 996, 998, 1000, 1004, 1018, 1033], "ζ = 1/2": [29, 62, 74, 84, 91, 95, 108, 108, 126, 128, 135, 136, 149, 150, 166, 173, 182, 186, 187, 203, 210, 223, 230, 235, 245, 249, 260, 261, 264, 273, 275, 297, 308, 320, 326, 329, 354, 356, 372, 374, 452, 453, 471, 476, 483, 484, 506, 517, 533, 537, 553, 559, 600, 601, 620, 624, 665, 666, 852, 854, 909, 909, 926, 933, 960, 964, 997, 999, 1001, 1003, 1026, 1026]}}, "density_of_states": {"bin_width_cm-1": 100, "percent_of_modes": [8, 20, 16, 11, 9, 10, 6, 0, 3, 11, 5]}, "mean_frequency_cm-1": 437, "mean_frequency_by_element_cm-1": {"Sr": 133, "Ca": 186, "Mg": 374, "Si": 594, "O": 480}, "debye_temperature_of_the_mean_frequency_K": 838, "widest_gap_cm-1": 174, "branch_groups": [{"branches": 40, "range_cm-1": [0, 405], "kinetic_energy_percent": {"O": 50, "Sr": 15, "Ca": 15, "Si": 10}}, {"branches": 12, "range_cm-1": [434, 582], "kinetic_energy_percent": {"O": 72, "Si": 16, "Mg": 12}}, {"branches": 6, "range_cm-1": [588, 674], "kinetic_energy_percent": {"O": 63, "Si": 26, "Mg": 11}}, {"branches": 2, "range_cm-1": [848, 862], "kinetic_energy_percent": {"O": 87, "Si": 12}}, {"branches": 2, "range_cm-1": [906, 916], "kinetic_energy_percent": {"O": 77, "Si": 22}}, {"branches": 10, "range_cm-1": [925, 1086], "kinetic_energy_percent": {"O": 62, "Si": 38}}], "zero_point_energy_meV_per_atom": 81.2, "vibrational_free_energy_meV_per_atom": {"50 K": 81, "100 K": 79, "200 K": 71, "298 K": 55, "600 K": -25, "1000 K": -185}, "vibrational_entropy_J_per_K_mol_atoms": {"50 K": 1.3, "100 K": 4.8, "200 K": 12.1, "298 K": 18.3, "600 K": 32.2, "1000 K": 44.0}, "isochoric_heat_capacity_J_per_K_mol_atoms": {"50 K": 2.9, "100 K": 7.5, "200 K": 13.6, "298 K": 17.3, "600 K": 22.1, "1000 K": 23.8}, "isochoric_specific_heat_at_298_K_J_per_g_K": 0.648, "mean_on_site_force_constant_N_per_m": {"Sr": 113, "Ca": 103, "Mg": 241, "Si": 765, "O": 300}, "rms_displacement_along_one_axis_at_298_K_Å": {"Sr": 0.089, "Ca": 0.109, "Mg": 0.082, "Si": 0.075, "O": 0.104}, "rms_displacement_along_one_axis_at_0_K_Å": {"Sr": 0.042, "Ca": 0.054, "Mg": 0.05, "Si": 0.043, "O": 0.061}, "rms_displacement_by_axis_at_298_K_Å": {"Sr": {"a": 0.085, "b": 0.089, "c": 0.093}, "Ca": {"a": 0.098, "b": 0.123, "c": 0.106}, "Mg": {"a": 0.089, "b": 0.078, "c": 0.078}, "Si": {"a": 0.072, "b": 0.078, "c": 0.075}, "O": {"a": 0.091, "b": 0.113, "c": 0.108}}}, "ground_state": {"method": "r²SCAN", "program": "dft", "energy_above_hull_meV_per_atom": 11, "magnetic_order": "none"}, "notes_on_the_results": {"notes": ["The zone's boundary is listed only where a wave doubles the cell. The softest mode there has 55% of its kinetic energy on O and 28% on Ca. O moves furthest."]}, "run_times": {"this_property": ["r²SCAN single point, 73 runs (24 atoms, 32 k-points): 19 to 25 s each on 4 vCPUs (AMD EPYC), summing to 27 min.", "r²SCAN single point, 252 runs (48 atoms, 16 k-points): 13 to 21 s each on 16 vCPUs (AMD EPYC), summing to 71 min.", "r²SCAN DFPT permittivity and Born charges with their ground state (24 atoms, 36 k-points, further k-points of its own for the field's response): 21 s on 16 vCPUs (AMD EPYC).", "phonopy, phonon spectrum and thermal properties from given force constants (24 atoms): 7 s on 4 vCPUs (AMD EPYC).", "phonopy, phonon density of states from given force constants (24 atoms): 3 s on 4 vCPUs (AMD EPYC).", "phonopy, phonon dispersion from given force constants (24 atoms): 2 s on 4 vCPUs (AMD EPYC).", "Together these used 21 vCPU-hours."]}}